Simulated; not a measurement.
{"formula": "InAl2F9", "space_group": "P321", "property": "lattice thermal conductivity", "of": {"temperature_K": 600}, "method": {"name": "the phonons' Boltzmann equation with three-phonon, four-phonon and isotope scattering, and wave-like tunnelling between branches, on forces from r²SCAN", "program": "The DFT code, phono3py 4.13 and FourPhonon 1.3, with our own scripts for the force constants", "known_error": "In our test of r²SCAN near 300 K on 7 crystals with such strongly damped phonons, it was typically a factor of 1.4 from the measured value, and mostly too low."}, "notes": ["In and Al are ordered here on sites with like surroundings, over which a real sample may mix them at random. The conductivity is the ordered model's. Scattering by disorder is left out, so the disordered alloy's may be several times lower, above all where it mixes unlike masses.", "The conductivity is a mean over directions, for the perfect lattice as it is at 0 K, whether or not that survives to this temperature.", "The force constants were fitted to the forces in 118 randomly displaced supercells, with Born charges found by perturbation theory with r²SCAN.", "The strongest bonds set the cubic forces' share, which says little of a loosely held atom.", "The carriers' medians are weighted by the heat that each mode carries, and that of the free path needn't be the product of the other two. These medians follow whichever modes still carry the heat, so more scattering can raise them.", "Branches are counted from the lowest at each wavevector.", "The phonons' mesh has 847 wavevectors, and a listed mode's share of the heat is that of all its equivalent wavevectors together. The modes nearest Γ also stand for the longer waves that the mesh misses, so their shares, and those of the lowest frequencies, depend on the mesh. The four-phonon rates are sampled at random, so the lifetime and share of a mode that is scattered mostly that way can be far off.", "Tunnelling between branches is in the conductivity, and is left out of the shares of the heat and of the medians.", "An element's sites are numbered in the order in which the structure lists them.", "Wavevectors q are in the reciprocal axes of the conventional cell.", "The remaining notes are on the crystal's structure and ground state.", "The gap of a halide in r²SCAN is typically 25 to 35% too narrow, by our tests."], "caution": "Some of these results are doubtful; see the notes after them.", "structure": {"cell": {"a": 5, "c": 6.775}, "sites": [["In", "1a", 0, 0, 0], ["Al", "2d", "1/3", "2/3", 0.351], ["F", "3f", 0.5864, 0, 0.5], ["F", "6g", 0.0761, 0.352, 0.1933]], "relaxed_in": "r²SCAN", "starting_structure": "a calculated one, made by putting other elements into a structure from the Materials Project or the Crystallography Open Database and relaxing it with the learned potential PET-OMat"}, "values": {"conductivity_W_per_m_K": 2.3, "conductivity_by_axis_W_per_m_K": {"a": 2.0, "b": 2.0, "c": 2.9}, "isotopically_pure_conductivity_W_per_m_K": 2.3, "conductivity_in_100_nm_grains_W_per_m_K": 2.1, "conductivity_by_axis_within_one_100_nm_grain_W_per_m_K": {"a": 1.9, "b": 1.9, "c": 2.5}, "frequency_below_which_heat_is_carried_in_100_nm_grains_cm-1": {"50%": 77, "90%": 391}, "percent_of_heat_by_the_lowest_three_branches_in_100_nm_grains": 60, "lattice_thermal_diffusivity_mm2_per_s": 0.72, "isochoric_heat_capacity_MJ_per_m3_K": 3.16, "heat_carriers": {"median_free_path_nm": 4.2, "median_speed_km_per_s": 2.6, "median_lifetime_ps": 1.5, "percent_of_heat_capacity_that_carries_half_the_heat": 1.1}, "frequency_below_which_heat_is_carried_cm-1": {"50%": 66, "90%": 376}, "percent_of_heat_by_frequency_cm-1": {"0 to 100": 66, "100 to 200": 15, "200 to 300": 4, "300 to 400": 7, "400 to 500": 2, "500 to 600": 3, "over 600": 2}, "percent_of_heat_by_branch": {"1": 18, "2": 28, "3": 19, "4": 4, "5": 3, "6": 2, "7 to 36": 26}, "modes_that_carry_the_most_heat": [{"branch": 2, "at": "q = (1/11, 0, 0)", "equivalent_wavevectors": 6, "frequency_cm-1": 25, "speed_km_per_s": 4.2, "lifetime_ps": 14, "percent_of_heat": 5.8}, {"branch": 3, "at": "q = (1/11, 0, 0)", "equivalent_wavevectors": 6, "frequency_cm-1": 34, "speed_km_per_s": 5.5, "lifetime_ps": 6.5, "percent_of_heat": 4.6}, {"branch": 2, "at": "q = (0, 1/11, 1/7)", "equivalent_wavevectors": 6, "frequency_cm-1": 32, "speed_km_per_s": 4.3, "lifetime_ps": 11, "percent_of_heat": 4.2}, {"branch": 1, "at": "q = (1/11, 0, 0)", "equivalent_wavevectors": 6, "frequency_cm-1": 21, "speed_km_per_s": 3.9, "lifetime_ps": 12, "percent_of_heat": 4.0}, {"branch": 3, "at": "q = (0, 0, 1/7)", "equivalent_wavevectors": 2, "frequency_cm-1": 46, "speed_km_per_s": 6.3, "lifetime_ps": 11, "percent_of_heat": 3.8}, {"branch": 3, "at": "q = (1/11, 0, 1/7)", "equivalent_wavevectors": 6, "frequency_cm-1": 56, "speed_km_per_s": 5.4, "lifetime_ps": 4.2, "percent_of_heat": 2.5}, {"branch": 2, "at": "q = (0, 0, 1/7)", "equivalent_wavevectors": 2, "frequency_cm-1": 32, "speed_km_per_s": 4.6, "lifetime_ps": 12, "percent_of_heat": 2.1}, {"branch": 2, "at": "q = (1/11, 1/11, 1/7)", "equivalent_wavevectors": 12, "frequency_cm-1": 45, "speed_km_per_s": 3.8, "lifetime_ps": 4.2, "percent_of_heat": 2.0}], "heat_capacity_weighted_anharmonic_linewidth_percent_of_frequency": 5.6, "cubic_forces_at_classical_thermal_displacements_percent_of_harmonic": 24, "four_phonon_percent_of_heat_carrying_phonons_scattering": 18, "tunnelling_percent_of_conductivity": 34}, "ground_state": {"method": "r²SCAN", "program": "dft", "energy_above_hull_meV_per_atom": 28, "magnetic_order": "none"}, "notes_on_the_results": {"notes": ["The conductivity would be 16% higher without four-phonon scattering, and 1% lower in the relaxation-time approximation.", "Our own correction for the longest sound waves, which phono3py's mesh samples poorly, gives 9% of the conductivity.", "The grains' walls are taken to scatter every phonon. The conductivity in grains includes 0.77 W/(m K) of tunnelling, which was calculated again with the walls' scattering added to the modes' widths. The values by axis within one grain include tunnelling.", "Tunnelling isn't calculated again for the mean values without four-phonon scattering and with one isotope of each element, but is held at 0.76 W/(m K).", "By the fitted force constants, the lowest optical mode at Γ is 107 cm⁻¹, with 95% of its kinetic energy on F (91% on F2); and the lowest mode of the waves that double the cell, at A, is 47 cm⁻¹, with 80% of its kinetic energy on F (74% on F2) and 17% on In. A mode can be low because its atoms are heavy, so these shares needn't show which atom is held most loosely.", "At 600 K its phonons are strongly damped. Heat then also shifts their frequencies, which is left out, and can change the value by a third or more.", "A separate calculation of its harmonic spectrum, by frozen waves, found no imaginary mode at its own wavevectors."]}, "run_times": {"this_property": ["Drawing of randomly displaced supercells: 1 s on 4 vCPUs (AMD EPYC).", "r²SCAN single point, 104 runs: from 7 s (48 atoms, 6 k-points) to 63 s (60 atoms, 6 k-points) on 4 vCPUs, summing to 31 min.", "r²SCAN single point, 18 runs (60 atoms, 2×2×2 k-mesh): 5 to 13 s each on 16 vCPUs, summing to 2.5 min.", "r²SCAN DFPT permittivity and Born charges with their ground state (12 atoms, 100 k-points, further k-points of its own for the field's response): 17 s on 4 vCPUs (Intel Xeon Platinum 8488C).", "phono3py and FourPhonon, phonon Boltzmann transport with three-phonon scattering and randomly sampled four-phonon processes, after a fit of force constants to given forces (12 atoms, 847 three-phonon q-points): 4.2 min on 16 vCPUs (AMD EPYC).", "Together these used 3.9 vCPU-hours."]}}